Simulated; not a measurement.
{"formula": "Cs2PuO2F4", "space_group": "C2/m", "property": "band gap", "method": {"name": "HSE06, without phonons or spin–orbit coupling", "program": "dft", "known_error": "We have no test on such magnets, and in our tests on four magnetic dioxides of actinides HSE06 missed the measured gap by 0.3 eV on average."}, "notes": ["The least direct gap is taken within one spin.", "Spin–orbit coupling, which is left out, splits a partly filled f shell, and may change this gap markedly.", "Coordinates of k are in the reciprocal axes of the conventional cell.", "The remaining notes are on the crystal's structure and ground state.", "A partly filled 5f shell has several states in r²SCAN, and a calculation can end in one that is up to 0.1 eV per atom above the lowest, with another gap and another ranking of the magnetic orders.", "r²SCAN puts the filled 5f levels of plutonium too high and the empty ones too low, so the real gap may be much wider than r²SCAN's, as it was by 1.5 to 2 eV in our tests of three dioxides.", "r²SCAN can choose the wrong magnetic order, or give one to a crystal that really has none."], "caution": "The crystal's structure or ground state is in some doubt; see the notes after the results.", "values": {"band_gap_eV": 3.97, "gap_type": "indirect", "valence_top_at": "zone-boundary point k = (1, 0, −0.5)", "conduction_bottom_at": "zone-boundary point k = (0.5, 0.5, 0)", "least_direct_gap_eV": 4.0, "least_direct_gap_at": "zone-boundary point k = (0.5, 0.5, −0.5)", "band_gap_with_spin_orbit_eV": null}, "structure": {"cell": {"a": 11.014, "b": 6.705, "c": 4.931, "beta": 90.99}, "sites": [["Cs", "4i", 0.3391, 0, 0.7018], ["Pu", "2a", 0, 0, 0], ["O", "4i", 0.127, 0, 0.2253], ["F", "8j", 0.0916, 0.2423, 0.7823]], "relaxed_in": "r²SCAN", "starting_structure": "a calculated one, made by putting other elements into a structure from the Materials Project or the Crystallography Open Database and relaxing it with the learned potential PET-OMat"}, "ground_state": {"method": "r²SCAN", "program": "dft", "energy_above_hull_meV_per_atom": 0, "band_gap_eV": 1.66, "band_gap_with_spin_orbit_eV": 1.6, "magnetic_order": "ferromagnetic", "kind_of_order_is_decided_in_this_method": false}, "notes_on_the_results": {"notes": ["Both edges belong to the majority spin.", "HSE06 with spin–orbit coupling isn't set up here for magnets. The change that the coupling makes in r²SCAN would leave a gap of 3.90 eV, but what it does to this partly filled shell there needn't hold in HSE06.", "The remaining notes are on the crystal's structure and ground state.", "The ground state's moments on plutonium are the spins alone, without the orbital moments that spin–orbit coupling brings. The real moments on plutonium, and their order, may be quite different, or they may vanish.", "The magnetic order is undecided, since the lowest states are too close to rank with confidence."]}, "run_times": {"this_property": ["HSE06 single point with band energies, 2 runs (9 atoms, 45 k-points, bands at 5 k-points, spin-polarised): 2.3 to 4.9 min each on 16 vCPUs.", "PBEsol+U single point, 3 runs (9 atoms, 18 k-points, spin-polarised): 11 to 26 s each on 4 vCPUs (Intel Xeon), summing to 51 s.", "PBEsol+U search for the lowest filling of the orbitals (9 atoms, 18 k-points, spin-polarised, light settings): 64 s on 4 vCPUs (Intel Xeon).", "Together these used 2.0 vCPU-hours."]}}